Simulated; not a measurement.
{"formula": "W2C", "space_group": "Pnnm", "property": "surface energy and work function", "of": {"face": "(1 0 1)", "termination": "W, with C at 0.61 Å beneath it as cut"}, "method": {"name": "r²SCAN on a slab", "program": "dft", "known_error": "In our r²SCAN tests, work functions were 0.2 eV too low on average and up to 0.7 (37 faces of 16 crystals), and five elements' mean surface energies within 21% of measurement; compounds' are untested."}, "notes": ["The surface stress is rough: in our test on one face of a metal, it went from 0.8 to 1.9 N/m with the mesh and the thickness.", "The cut breaks 47.7 W–W (2.95 to 3.04 Å) and 13.6 W–C (2.11 Å) bonds per nm², for the two new faces together.", "The slab is bare and stoichiometric. A learned potential (PET-OMat) chose its cut and starting positions, from which r²SCAN relaxed it. A reconstruction may have been missed, and no other thickness was tried.", "The values leave out spin–orbit coupling."], "caution": "The crystal's structure or ground state is in some doubt; see the notes after the results.", "structure": {"cell": {"a": 4.682, "b": 5.272, "c": 3.021}, "sites": [["W", "4g", 0.2405, 0.3414, 0], ["C", "2a", 0, 0, 0]], "relaxed_in": "r²SCAN", "starting_structure": "a calculated one from the Open Quantum Materials Database", "slab": {"atoms": 30, "thickness_A": 12.7, "surface_cell": {"a": 5.27, "b": 5.57, "gamma": 90.0}}}, "values": {"surface_energy_J_per_m2": 2.46, "work_function_eV": 4.41, "tensile_surface_stress_averaged_over_directions_N_per_m": 1.6, "outer_atoms_move_out_from_slab_middle_A": {"W": -0.32}}, "measured": ["Measured on W2C (phase not stated): work function 4.58 eV (thermionic emission).", "Measured on W2C (phase not stated): work function 3.85 eV (polycrystal, carburised W wire, phase presumed W2C, Richardson constant A = 0.35 A/cm2/K2, thermionic emission)."], "ground_state": {"method": "r²SCAN", "program": "dft", "energy_above_hull_meV_per_atom": 116, "magnetic_order": "none"}, "notes_on_the_results": {"notes": ["The remaining notes are on the crystal's structure and ground state.", "Another structure of this formula, one from the Materials Project in space group Pbcn, lies 6 meV per atom below the crystal."]}, "run_times": {"this_property": ["The learned potential PET-OMat, first guess at the structure, which DFT may not use (6 atoms): 7 s on 4 vCPUs (Intel Xeon).", "The learned potential PET-OMat, screening and relaxations of candidate slabs, 3 runs (at most 112 atoms): from 33 s (1 face) to 4.2 min (14 faces) on 16 vCPUs (AMD EPYC), summing to 5.5 min.", "r²SCAN relaxation in a fixed cell, 4 runs (cell with vacuum): from 20 s (18 atoms, 96 k-points, 6 steps) to 37 s (36 atoms, 36 k-points, 8 steps) on 16 vCPUs (AMD EPYC), summing to 1.9 min.", "r²SCAN single point, 8 runs: from 8 s (6 atoms, 2,808 k-points) to 37 s (36 atoms, 81 k-points, cell with vacuum) on 16 vCPUs (AMD EPYC), summing to 2.7 min.", "Together these used 2.7 vCPU-hours.", "These runs were for 4 cuts of its faces together."]}}